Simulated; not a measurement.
{"material": "amorphous Ge₄₇Sb₂₁Te₃₂", "family": "selector and phase-change alloys", "design": {"base": "Ge", "second": "Te", "second_percent": 32, "third": "Sb", "third_percent": 21, "fourth": null, "fourth_percent": 0}, "nominal_atomic_percent": {"Ge": 47.0, "Sb": 21.0, "Te": 32.0}, "method": "One cell of this glass, which learned potentials quenched from the melt and DFT then relaxed. One cell's values scatter about the glass's. The melts were cooled under a load, which was chosen to bring six trial glasses near their measured densities. So fast a quench leaves more disorder than a real glass has, and the composition may really crystallise or unmix. The cells were relaxed in r²SCAN+rVV10 at one k-point, without spin, first by VASP and then more tightly by our DFT code, which moved this cell's atoms by up to 0.06 Å. The density, the neighbours, the spectrum and HSE06's levels are our DFT code's, of the cells as it left them. The moduli, the formation energy and any dielectric constant are VASP's, of the cells as VASP had left them. A cell counts as relaxed if no force is over 0.15 eV/Å. A learned potential proposes how the ions follow a strain or a field, and directions in which it slides are pinned. That can leave one cell's modulus a fifth too high. The moduli are Voigt's averages, an upper bound. Neighbours are counted within 0.4 Å of the sum of their covalent radii but not across four-membered rings, and their means are over the atoms. The mean bond length averages each kind of bond's median. The formation energy is from the elements' crystals and molecules, whose runs had their own cutoff and k-meshes, with no correction. The electrons' responses are plain r²SCAN's. The spectrum is our DFT code's, of independent electrons on a 2×2×2 mesh, with the empty bands raised by HSE06's shift. Tauc's line is fitted where α is 100,000 to 400,000 per cm. The index is at 1550 nm, from that spectrum alone. The index leaves out the defects' absorption, below the Tauc gap or under 0.25 eV in r²SCAN. A nearly gapless cell's index can be a fifth from the others'. In plain r²SCAN this cell's gap is 0.30 eV at Γ, but 0.08 eV on the spectrum's mesh, so a gap at Γ overstates its band gap.", "check_against_measurements": {"summary": "Against measurements on chalcogenide films and glasses, this method's mean error, and its root-mean-square error in a change, were: density 3% low and 4% (32 cases, and 1 with no value); Young's modulus 14% low and 20% (32 cases); index 7% high and 11% (18 cases); dielectric constant κ 4% high and 24% (8 cases, and 2 with no value); Tauc gap 22% low and 29% (27 cases). Over amorphous materials of all sorts, they were 1% high and 2% for 50 bond lengths, and 1% high and 13% for 53 coordination numbers. Between like materials the Tauc gap did no better than predicting no change. There were too few cases to judge dielectric constant κ. No formation energy or thermal conductivity was compared. The check didn't have our DFT code's relaxation, spectra and levels, so the errors with those are untested.", "properties": {"density": {"bar": "met", "least_change_taken_as_resolved": "10%"}, "Young's modulus": {"bar": "missed, with an error in a change of 20%, against a bar of 13% and 44% for predicting no change", "least_change_taken_as_resolved": "22%"}, "refractive index": {"bar": "missed, with an error in a change of 11%, against a bar of 3.5% and 22% for predicting no change", "least_change_taken_as_resolved": "13%"}, "mean bond length": {"bar": "missed, with an error in a change of 2.7% among films, against a bar of 2% and 22% for predicting no change", "least_change_taken_as_resolved": "4%"}, "mean coordination number": {"bar": "missed, with an error in a change of 13% (15% among films), against a bar of 10% and 69% for predicting no change", "least_change_taken_as_resolved": "17%"}}, "failed": {"Tauc gap, between like materials": "an error in a change of 29%, against a bar of 9% and 24% for predicting no change"}}, "atoms_in_the_cell": {"Ge": 48, "Sb": 22, "Te": 33}, "density_g_per_cm3": 5.618, "youngs_modulus_gpa": null, "mean_coordination": 3.223, "mean_bond_length_angstrom": 2.665, "formation_energy_ev_per_atom": 0.093, "refractive_index": 4.941, "tauc_gap_ev": 0.469, "bulk_modulus_gpa": null, "shear_modulus_gpa": null, "hse06_gap_between_levels_at_gamma_ev": 0.487, "failures": ["It gave no response to a field. As VASP had left it, its gap in r²SCAN is under 0.25 eV, which is too narrow for a finite field."], "structure_from_the_learned_potential": {"cubic_cell_side_angstrom": 14.444, "positions_angstrom": {"Ge": [[4.972, 8.671, 10.89], [6.456, 6.771, 9.983], [13.147, 8.188, 12.536], [12.807, 4.576, 13.13], [5.649, 2.383, 3.412], [14.062, 13.002, 3.998], [5.605, 13.166, 9.391], [4.574, 12.21, 5.482], [3.67, 11.899, 3.246], [12.744, 6.138, 11.254], [6.56, 10.709, 5.318], [1.899, 8.569, 0.271], [6.434, 4.695, 6.572], [1.809, 12.904, 8.732], [8.784, 11.034, 6.307], [12.363, 7.643, 0.504], [1.286, 11.33, 3.376], [13.485, 7.972, 2.719], [11.562, 4.007, 2.465], [13.867, 1.059, 9.267], [10.49, 6.194, 10.144], [5.014, 0.109, 6.309], [5.844, 8.494, 6.296], [0.394, 4.299, 0.112], [0.24, 5.51, 9.712], [9.132, 10.589, 8.757], [2.823, 11.322, 6.971], [9.98, 9.11, 5.315], [2.496, 14.411, 12.308], [10.605, 8.612, 9.342], [13.616, 0.177, 6.936], [0.665, 11.461, 11.728], [13.889, 13.676, 11.164], [11.818, 2.304, 9.786], [12.221, 9.798, 10.859], [8.298, 6.667, 14.128], [3.164, 6.638, 7.922], [8.847, 0.298, 11.715], [4.051, 13.733, 1.619], [1.762, 6.216, 1.033], [6.499, 0.405, 10.99], [4.968, 0.281, 12.847], [10.009, 0.688, 9.573], [0.323, 9.856, 1.654], [11.944, 2.495, 12.222], [11.777, 12.221, 11.25], [7.676, 10.398, 13.081], [4.292, 4.486, 13.045]], "Sb": [[3.666, 2.084, 1.66], [1.07, 3.548, 4.173], [7.145, 2.934, 10.216], [7.284, 10.189, 2.795], [10.902, 5.446, 0.297], [10.811, 12.711, 8.873], [10.172, 13.28, 5.533], [8.713, 0.613, 1.645], [10.875, 4.318, 8.274], [4.053, 10.098, 14.407], [12.777, 12.163, 6.217], [10.718, 9.7, 0.986], [8.602, 2.214, 7.85], [13.406, 4.19, 6.208], [13.039, 11.285, 0.156], [9.575, 2.568, 3.564], [8.27, 5.496, 11.563], [1.243, 8.742, 12.191], [4.508, 9.432, 2.674], [13.872, 2.667, 2.022], [10.107, 12.737, 2.698], [12.664, 13.666, 1.824]], "Te": [[13.443, 0.693, 13.286], [1.997, 3.015, 12.955], [6.038, 12.963, 0.021], [5.81, 8.081, 13.47], [1.182, 0.385, 5.175], [9.523, 2.352, 13.231], [5.089, 4.584, 9.057], [8.397, 7.723, 3.713], [1.081, 3.092, 8.852], [7.765, 7.367, 7.742], [1.207, 9.858, 5.531], [6.806, 0.042, 3.677], [3.147, 11.985, 10.924], [1.892, 13.135, 0.156], [7.005, 10.634, 10.434], [7.291, 13.918, 7.447], [4.056, 9.251, 8.156], [4.518, 2.784, 5.727], [9.637, 8.586, 12.746], [11.764, 8.191, 7.024], [14.291, 10.368, 9.375], [1.18, 6.474, 3.562], [11.664, 5.695, 4.444], [4.553, 6.321, 5.37], [2.433, 6.404, 11.007], [5.777, 2.38, 14.199], [11.89, 10.013, 3.74], [9.823, 12.657, 13.0], [7.385, 4.276, 2.915], [11.878, 1.765, 5.777], [0.535, 6.865, 7.442], [4.176, 5.316, 1.204], [3.593, 0.529, 8.522]]}}, "structure_relaxed_by_dft": {"cubic_cell_side_angstrom": 14.529, "positions_angstrom": {"Ge": [[5.242, 8.73, 10.999], [6.619, 6.748, 10.109], [13.185, 8.278, 12.539], [12.821, 4.653, 13.149], [5.744, 2.239, 3.392], [14.157, 12.967, 4.056], [5.56, 13.043, 9.367], [4.51, 12.353, 5.459], [3.649, 11.976, 3.201], [12.794, 6.217, 11.278], [6.575, 10.853, 5.366], [1.867, 8.58, 0.333], [6.382, 4.832, 6.682], [1.728, 12.958, 8.844], [8.832, 11.117, 6.333], [12.583, 7.686, 0.465], [1.292, 11.305, 3.364], [13.443, 7.928, 2.839], [11.579, 4.071, 2.368], [13.944, 1.15, 9.323], [10.559, 6.322, 10.145], [4.98, 0.059, 6.549], [5.82, 8.672, 6.465], [0.324, 4.382, 0.076], [0.259, 5.559, 9.827], [9.269, 10.711, 8.76], [2.765, 11.488, 6.981], [10.058, 9.226, 5.282], [2.496, 14.435, 12.297], [10.768, 8.737, 9.286], [13.726, 0.131, 7.017], [0.713, 11.459, 11.815], [14.223, 13.864, 11.168], [11.853, 2.366, 9.803], [12.376, 9.91, 10.795], [8.332, 6.773, 14.075], [3.3, 6.878, 8.108], [8.848, 0.281, 11.771], [3.962, 13.772, 1.543], [1.739, 6.22, 1.082], [6.485, 0.237, 10.966], [4.964, 0.214, 12.864], [10.015, 0.743, 9.651], [0.243, 9.807, 1.717], [11.996, 2.534, 12.244], [12.048, 12.352, 11.164], [7.992, 10.787, 13.05], [4.282, 4.474, 13.194]], "Sb": [[3.682, 2.021, 1.687], [0.959, 3.61, 4.211], [6.94, 2.84, 10.411], [7.307, 10.348, 2.839], [10.946, 5.589, 0.233], [10.867, 12.88, 8.86], [10.217, 13.353, 5.517], [8.783, 0.536, 1.582], [10.81, 4.362, 8.295], [4.061, 10.042, 14.477], [12.778, 12.176, 6.256], [10.848, 9.713, 0.941], [8.517, 2.301, 8.072], [13.36, 4.218, 6.21], [13.152, 11.372, 0.212], [9.679, 2.513, 3.469], [8.483, 5.435, 11.622], [1.228, 8.753, 12.337], [4.568, 9.492, 2.682], [13.916, 2.752, 1.994], [10.176, 12.72, 2.658], [12.742, 13.711, 1.912]], "Te": [[13.487, 0.715, 13.305], [1.981, 2.978, 13.138], [5.965, 12.984, 0.009], [5.694, 7.923, 13.499], [1.204, 0.225, 5.248], [9.609, 2.281, 13.346], [5.021, 4.667, 9.166], [8.389, 7.848, 3.701], [1.032, 3.179, 8.845], [7.757, 7.399, 7.785], [1.39, 9.809, 5.507], [7.015, 14.51, 3.705], [3.182, 12.018, 10.991], [1.817, 13.217, 0.073], [7.18, 10.768, 10.417], [7.321, 14.004, 7.507], [4.12, 9.584, 8.321], [4.568, 2.554, 5.725], [9.719, 8.751, 12.789], [11.804, 8.162, 6.953], [14.526, 10.338, 9.4], [1.202, 6.41, 3.642], [11.621, 5.654, 4.443], [4.509, 6.526, 5.522], [2.383, 6.36, 11.243], [5.734, 2.308, 14.272], [11.945, 10.178, 3.723], [10.01, 12.719, 12.963], [7.427, 4.206, 2.981], [11.952, 1.731, 5.9], [0.688, 6.831, 7.549], [4.156, 5.303, 1.296], [3.54, 0.535, 8.682]]}}, "structure_as_vasp_had_left_it": {"cubic_cell_side_angstrom": 14.543, "positions_angstrom": {"Ge": [[5.254, 8.751, 10.997], [6.627, 6.756, 10.105], [13.179, 8.29, 12.565], [12.836, 4.665, 13.165], [5.73, 2.23, 3.407], [14.167, 12.989, 4.058], [5.583, 13.05, 9.389], [4.51, 12.371, 5.468], [3.649, 11.992, 3.204], [12.812, 6.228, 11.289], [6.584, 10.873, 5.367], [1.868, 8.583, 0.365], [6.388, 4.839, 6.68], [1.729, 12.96, 8.865], [8.844, 11.137, 6.333], [12.582, 7.694, 0.485], [1.289, 11.323, 3.367], [13.453, 7.935, 2.867], [11.568, 4.063, 2.365], [13.979, 1.17, 9.332], [10.575, 6.331, 10.149], [4.974, 0.054, 6.575], [5.837, 8.683, 6.455], [0.321, 4.384, 0.087], [0.271, 5.572, 9.837], [9.301, 10.732, 8.757], [2.765, 11.498, 6.987], [10.065, 9.241, 5.277], [2.503, 14.435, 12.313], [10.789, 8.745, 9.282], [13.738, 0.13, 7.032], [0.719, 11.451, 11.834], [14.296, 13.9, 11.169], [11.876, 2.375, 9.813], [12.391, 9.923, 10.799], [8.311, 6.755, 14.093], [3.321, 6.887, 8.083], [8.871, 0.283, 11.786], [3.964, 13.79, 1.545], [1.74, 6.216, 1.109], [6.509, 0.243, 10.982], [4.978, 0.214, 12.878], [10.032, 0.756, 9.662], [0.232, 9.817, 1.731], [12.021, 2.54, 12.258], [12.1, 12.375, 11.164], [8.01, 10.811, 13.054], [4.275, 4.483, 13.208]], "Sb": [[3.67, 2.033, 1.684], [0.953, 3.577, 4.223], [6.933, 2.864, 10.442], [7.322, 10.377, 2.834], [10.942, 5.593, 0.231], [10.897, 12.912, 8.858], [10.228, 13.376, 5.521], [8.768, 0.532, 1.564], [10.819, 4.37, 8.297], [4.059, 10.055, 14.487], [12.79, 12.18, 6.262], [10.843, 9.733, 0.934], [8.522, 2.333, 8.098], [13.368, 4.227, 6.212], [13.165, 11.384, 0.203], [9.678, 2.493, 3.476], [8.492, 5.425, 11.621], [1.218, 8.753, 12.38], [4.577, 9.504, 2.683], [13.91, 2.741, 1.995], [10.181, 12.737, 2.649], [12.756, 13.737, 1.902]], "Te": [[13.509, 0.71, 13.316], [1.976, 2.977, 13.153], [5.97, 12.986, 0.008], [5.665, 7.909, 13.502], [1.207, 0.227, 5.257], [9.633, 2.281, 13.37], [5.012, 4.692, 9.167], [8.396, 7.864, 3.688], [1.054, 3.196, 8.838], [7.772, 7.396, 7.776], [1.387, 9.819, 5.51], [7.011, 14.515, 3.708], [3.196, 12.012, 11.007], [1.817, 13.212, 0.073], [7.207, 10.785, 10.413], [7.328, 14.032, 7.515], [4.144, 9.597, 8.321], [4.547, 2.546, 5.743], [9.706, 8.735, 12.799], [11.821, 8.169, 6.942], [0.015, 10.315, 9.414], [1.196, 6.39, 3.669], [11.608, 5.645, 4.444], [4.513, 6.545, 5.502], [2.388, 6.373, 11.272], [5.74, 2.314, 14.292], [11.945, 10.202, 3.708], [10.039, 12.731, 12.967], [7.423, 4.203, 3.024], [11.958, 1.728, 5.911], [0.7, 6.833, 7.548], [4.163, 5.3, 1.311], [3.534, 0.539, 8.71]]}}, "notes_on_the_results": {"why_null": "Values of youngs_modulus_gpa, bulk_modulus_gpa and shear_modulus_gpa that aren't known to be sound are left out."}, "run_times": ["melt and quench on a learned NEP in LAMMPS, and an anneal on PET-MAD-S 1.6, 6 runs (97 to 103 atoms): 1,006 to 2,099 s each on 4 vCPUs (AMD EPYC).", "r²SCAN+rVV10 relaxation in our DFT code, 6 runs (97 to 103 atoms): 60 to 182 s each on 8 vCPUs (AMD EPYC).", "r²SCAN optical spectrum and HSE06 levels in our DFT code, 6 runs (97 to 103 atoms): 114 to 149 s each on 16 vCPUs (AMD EPYC, Intel Xeon)."]}